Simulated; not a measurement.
{"formula": "ZnS", "space_group": "P6_3mc", "property": "core-level shift in X-ray photoemission", "of": {"line": "S 2p", "reference": "2H-TaS₂, in space group 194"}, "method": {"name": "r²SCAN without spin–orbit coupling, with a core electron taken out of one atom in a supercell of 108 atoms, and the valence electrons relaxed (ΔSCF). Our own script subtracts the reference crystal's result", "program": "VASP 6.6.1, with our DFT code and pydefect 0.10.1 for a charged supercell's images", "known_error": "In our tests on 31 lines of mostly covalent crystals with a gap and no oxygen or halogen, it missed the measured shifts by 0.3 eV on average, usually too high, and by about 0.9 in diamond, AlN and ZnS, while in ionic oxides most shifts were about 1 eV too high."}, "notes": ["The hole leaves the supercell charged. The screening part includes a correction of +0.26 eV for its periodic images, with the electrons' permittivity of 5.4 that our DFT code gives in r²SCAN.", "Counted from the valence band's top, as the known error's measurements of such crystals are too, a shift tells as much of that top as of the atom's charge. Counted from the Fermi level, as most spectra are, the line would lie higher by up to that top's real distance from the conduction band. The top is r²SCAN's, whose error differs between kinds of state, so a small shift between two crystals with unlike tops may be the functional's.", "The sites of S are numbered as the structure lists them, and a value without a site is the mean over its atoms.", "A positive shift is a higher binding energy than the reference's. The initial-state part is from the level's depth in the ground state, and the screening part is positive where the hole is screened less well than in the reference. Satellites, vibrations and surfaces are left out.", "The level's depth is from the crystal's own cell, and the screening part from two runs of the supercell with the same settings, with the hole and without. There the hole's atom is a species of its own, and the others may have softer PAW files.", "The reference was calculated at its measured structure.", "The remaining notes are on the crystal's structure and ground state.", "The gap in r²SCAN is typically 20 to 30% too narrow, by our tests."], "structure": {"cell": {"a": 3.81, "c": 18.689}, "sites": [["Zn", "2a", 0, 0, 0], ["Zn", "2b", "1/3", "2/3", 0.1668], ["Zn", "2b", "1/3", "2/3", 0.8332], ["S", "2a", 0, 0, 0.1251], ["S", "2b", "1/3", "2/3", 0.2916], ["S", "2b", "1/3", "2/3", 0.9581]], "relaxed_in": "r²SCAN", "starting_structure": "a calculated one from the Materials Project"}, "values": {"binding_energy_from_the_valence_band_top_eV": 161.03, "binding_energy_shift_eV": 0.22, "initial_state_part_eV": -0.59, "screening_part_eV": 0.8, "binding_energy_from_the_valence_band_top_by_site_eV": {"S1": 161.02, "S2": 161.03, "S3": 161.03}, "binding_energy_shift_by_site_eV": {"S1": 0.21, "S2": 0.22, "S3": 0.22}, "initial_state_part_by_site_eV": {"S1": -0.6, "S2": -0.58, "S3": -0.58}, "screening_part_by_site_eV": {"S1": 0.81, "S2": 0.8, "S3": 0.8}, "counted_from": "the valence band's top", "reference_counted_from": "the Fermi level"}, "ground_state": {"method": "r²SCAN", "program": "our DFT code", "energy_above_hull_meV_per_atom": 0, "magnetic_order": "none"}, "run_times": {"this_property": ["Our DFT code, r²SCAN DFPT permittivity and Born charges with their ground state (12 atoms, 128 k-points, further k-points of its own for the field's response): 18 s on 16 vCPUs (AMD EPYC).", "pydefect, image-charge correction: 2 s on 4 vCPUs (AMD EPYC).", "Its runs, timed or not, include those on its reference."]}}